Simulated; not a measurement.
{"formula": "La5Pd6", "space_group": "Cmmm", "property": "orbital make-up of the electronic states", "method": {"name": "r²SCAN, with Löwdin's projections of the states", "program": "our DFT code", "known_error": "In our tests on 61 crystals, our DFT code and VASP agreed within 0.05 eV on a centre and 1 point on a share nine times in ten, but another choice of orbitals often changes a share by 10 to 60% of itself, and typically moves a centre by 0.1 eV, or by 0.3 for an early metal's d and 0.7 for a metal's p."}, "notes": ["Our DFT code projects the states on free atoms' orbitals, made orthogonal by Löwdin's method, and our own script averages over energy, so counts and shares are approximate.", "A shell's centre is the mean energy of the middle 80% of its filled states, over all its element's atoms, and its marks are the means around their 10% and 90% points. Its count includes its share of the bonds, so a formally empty shell has one too.", "Energies are from the Fermi level, and states are counted down to −12 eV, or −17 for La 5d. A shell may have gaps between its marks, so its centre is a mean and needn't be a level. Weight in a distant band can pull a mark far out, and the centre too.", "Densities of states are of both spins, and are converged to about 5%, except beside narrow peaks and in dips. Those at the Fermi level are averaged over about 0.1 eV, so beside a steep edge they take in its tail.", "The rest of the states lies in shells that aren't named, such as most elements' outer s, or in no orbital, as between the atoms. Most metals' empty p shells aren't projected on, so their neighbours' counts and shares take in part of that weight.", "The d shell of La is wide enough to take in part of the neighbours' states, so its weight in the filled states and at the Fermi level can be too high.", "The f shell of La is empty in the free atom, so its count is mixed in from other states, and its weight in the filled states and at the Fermi level depends much on the projection."], "structure": {"cell": {"a": 4.355, "b": 31.44, "c": 4.001}, "sites": [["La", "2a", 0, 0, 0], ["La", "4i", 0, 0.3864, 0], ["La", "4j", 0, 0.1994, 0.5], ["Pd", "4i", 0, 0.2823, 0], ["Pd", "4j", 0, 0.0991, 0.5], ["Pd", "4j", 0, 0.4577, 0.5]], "relaxed_in": "r²SCAN", "starting_structure": "a calculated one from the Alexandria database"}, "values": {"filled_shells": {"La 5d": {"electrons_per_atom": 2.0, "centre_eV": -2.22, "lower_mark_eV": -4.1, "upper_mark_eV": -0.2}, "La 4f": {"electrons_per_atom": 0.2, "centre_eV": -2.29, "lower_mark_eV": -3.9, "upper_mark_eV": -0.2}, "Pd 4d": {"electrons_per_atom": 9.2, "centre_eV": -3.29, "lower_mark_eV": -4.1, "upper_mark_eV": -2.2}}, "states_at_the_fermi_level_per_eV_per_atom": 0.69, "mean_states_per_eV_per_atom_in_ranges_from_the_fermi_level": {"−1.5 to 0 eV": 0.46, "−0.3 to 0 eV": 0.69, "0 to 0.3 eV": 0.69, "0 to 1.5 eV": 0.99}, "shares_at_the_fermi_level_percent": {"La 5d": 61, "Pd 4d": 9, "La 4f": 5, "the rest": 24}, "states_at_the_fermi_level_per_eV_per_atom_of_its_element": {"La 5d": 0.92, "La 4f": 0.082, "Pd 4d": 0.12}}, "ground_state": {"method": "r²SCAN", "program": "our DFT code", "energy_above_hull_meV_per_atom": 18, "magnetic_order": "none"}, "notes_on_the_results": {"notes": ["Within 1.5 eV of the Fermi level the density of states, per eV and atom and averaged over about 0.1 eV, is highest (1.57) at +1.25 eV. Within 1.5 eV of the Fermi level it is lowest (0.15) at −1.00 eV."]}, "run_times": {"this_property": ["Our DFT code, r²SCAN single point with density of states (11 atoms, 576 k-points, 3,600-point k-mesh for the density of states): 92 s on 16 vCPUs (AMD EPYC)."]}}